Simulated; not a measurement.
{"formula": "SrUO2(TeO3)2", "space_group": "C2/m", "property": "refractive index and optical absorption", "method": {"name": "r²SCAN+rVV10 by independent particles, moved to HSE06's gap, without excitons, local fields, phonons or spin–orbit coupling", "program": "dft", "known_error": "In our tests on 54 crystals with direct gaps over 1.2 eV, it missed the refractive index measured below the gap by 3% on average, while Abbe numbers were about a quarter too high, and absorption near the edge was often only half the measured."}, "notes": ["The onsets share the error of HSE06's gap.", "The remaining notes are on the crystal's structure and ground state.", "Where empty 5f levels set the gap, that in r²SCAN+rVV10 can be far narrower than a hybrid functional's, and we haven't tested it against measurement.", "With spin–orbit coupling a gap in r²SCAN+rVV10 is usually too narrow, so it needn't be nearer the real one than the gap without."], "caution": "Some of these results are doubtful; see the notes after them.", "values": {"refractive_index_at_long_wavelengths": 1.95, "electronic_permittivity": 3.8, "refractive_index_at_589_nm": 1.99, "refractive_index_at_589_nm_by_polarisation": {"at 52° from a": 1.9, "along b": 1.99, "at 31° from c": 2.08}, "birefringence_at_long_wavelengths": 0.174, "birefringence_at_589_nm": 0.18, "abbe_number": 32, "onset_of_direct_absorption_at_1_per_μm_eV": 4.53, "onset_above_band_gap_eV": 0.39, "onset_of_direct_absorption_at_10_per_μm_eV": 4.79, "direct_absorption_at_589_nm_per_μm": 0, "efficiency_of_an_ideal_solar_cell_0.5_μm_thick_by_direct_absorption_percent": 0.0}, "structure": {"cell": {"a": 13.088, "b": 5.752, "c": 5.46, "beta": 110.96}, "sites": [["Sr", "2a", 0, 0, 0], ["U", "2d", 0, 0.5, 0.5], ["Te", "4i", 0.2126, 0, 0.7227], ["O", "4i", 0.1772, 0, 0.3657], ["O", "4i", 0.4299, 0, 0.7342], ["O", "8j", 0.1109, 0.2274, 0.7534]], "relaxed_in": "r²SCAN+rVV10", "starting_structure": "a calculated one from the Alexandria database"}, "ground_state": {"method": "r²SCAN+rVV10", "program": "dft", "energy_above_hull_meV_per_atom": 28, "magnetic_order": "none"}, "notes_on_the_results": {"notes": ["Every transition is moved up by 1.69 eV, which makes the least direct gap 4.15 eV, as in HSE06. That is also its band gap, to within 0.02 eV.", "The transition across r²SCAN+rVV10's least direct gap, at Γ, is forbidden or nearly so: its Kane energy 2|p|²/m is under 0.01 eV. No transition at that point up to 3.0 eV higher has a mean Kane energy of 1 eV.", "Direct absorption that is under 1 per μm, but can still matter in a thick piece, begins at the least direct gap of 4.15 eV.", "Some polarisation reaches 1 per μm at 4.49 eV, and at 4.76 eV all of them do, a spread of 0.27 eV. The first polarisation lies perpendicular to the bc plane and the last at 9° from c, 80° apart.", "Up to 11 eV, the mean ε₂, smoothed by 0.1 eV, has peaks of 1.3 at 5.2 eV, 3.4 at 6.8 eV, 5.1 at 7.8 eV and 4.4 at 9.3 eV.", "Local fields would lower the index and the absorption most for light polarised perpendicular to its layers. In our tests on four layered semiconductors, that index less the one within the layers was 0.2 to 0.6 too high, so a large birefringence may be half the real one, and a small one many times too small or of the wrong sign. With an empty 5f shell, the real absorption can begin far under HSE06's gap. UO₃'s begins about 1 eV under it (Wei et al., Chem. Sci. 16, 6744, 2025), and uranyl salts absorb from 2.5 eV (Skrodzki et al., Sci. Rep. 8, 11629, 2018), though our HSE06 gives UO₂F₂ a gap of 5.0 eV. If p, d or f levels of uranium and Te form a band edge, spin–orbit coupling mixes them, which can brighten a weak or forbidden transition, though not one that parity forbids, and can shrink the spread between polarisations. r²SCAN+rVV10 misplaces the f levels of uranium, so the transitions from or to them are unreliable.", "Spin–orbit coupling, which is left out, narrows the least direct gap by 0.22 eV, and may move the onsets by as much.", "A uranyl group also absorbs light from about 2.5 eV (Skrodzki et al., 2018, Sci. Rep. 8, 11629), by an excitation within the group, which a band gap leaves out."]}, "run_times": {"this_property": ["HSE06 single point with band energies (12 atoms, 48 k-points, bands at 3 k-points): 96 s on 16 vCPUs (Intel Xeon).", "r²SCAN+rVV10 single point with independent-particle optics (12 atoms, 84 k-points, 42-point k-mesh for the optics, 109 bands, k·p interpolation between the k-points): 60 s on 4 vCPUs (Intel Xeon).", "r²SCAN+rVV10 single point with independent-particle optics (12 atoms, 84 k-points, 1 k-point for the optics, 36 empty bands): 34 s on 4 vCPUs (Intel Xeon).", "Together these used 32 vCPU-minutes."]}}